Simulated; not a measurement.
{"formula": "C10H9CuN2O8", "space_group": "P-1", "property": "effective masses", "method": {"name": "r²SCAN+rVV10 without spin–orbit coupling or phonons, as the bare bands' conductivity masses, averaged over each edge's carriers at 300 K", "program": "The DFT code and BoltzTraP2 26.3.1"}, "notes": ["A carrier's mass is the harmonic mean over directions.", "The distance to the next band is the least at one k-point, among the states within 0.1 eV of the edge.", "A density-of-states mass gives the effective density of states at 300 K, and can lie under the conductivity mass where a band isn't parabolic.", "Values are capped at 50 mₑ. A heavier mass is only rough, and the interpolation's noise can make it far too light.", "Coordinates of k are in the reciprocal axes of the conventional cell.", "The remaining notes are on the crystal's structure and ground state.", "r²SCAN binds monovalent Cu in oxides too weakly against divalent Cu and the metal, by about 0.1 eV for each Cu atom in our test against measurement. So it makes Cu₂O unstable against CuO and Cu, though the real one is stable.", "r²SCAN+rVV10 puts Cu's and Ag's filled d levels too high, so such a compound's gap is typically 0.6 to 1.1 eV too narrow, and can close."], "caution": "Some of these results are doubtful; see the notes after them.", "structure": {"cell": {"a": 6.457, "b": 9.542, "c": 9.343, "alpha": 96.79, "beta": 107.1, "gamma": 94.92}, "sites": [["N", "2i", 0.028, 0.1634, 0.2014], ["N", "2i", 0.1561, 0.9327, 0.8683], ["H", "2i", 0.0461, 0.3365, 0.8813], ["H", "2i", -0.0087, 0.2658, 0.1988], ["H", "2i", 0.0044, 0.2064, 0.517], ["H", "2i", 0.172, 0.6145, 0.4935], ["H", "2i", 0.2698, 0.571, 0.7902], ["H", "2i", 0.2704, 0.5688, 0.9555], ["H", "2i", 0.3336, 0.7382, 0.5998], ["H", "2i", 0.3272, 0.3854, 0.3432], ["H", "2i", 0.393, 0.9818, 0.6269], ["Cu", "2i", 0.423, 0.8678, 0.9546], ["C", "2i", 0.0765, 0.8844, 0.1874], ["C", "2i", 0.0972, 0.7396, 0.1762], ["C", "2i", 0.1359, 0.071, 0.8771], ["C", "2i", 0.2301, 0.1346, 0.268], ["C", "2i", 0.2598, 0.9853, 0.2599], ["C", "2i", 0.2984, 0.6965, 0.2385], ["C", "2i", 0.3009, 0.2568, 0.6343], ["C", "2i", 0.3064, 0.5399, 0.227], ["C", "2i", 0.4642, 0.9407, 0.3197], ["C", "2i", 0.4845, 0.7965, 0.3093], ["O", "2i", 0.1381, 0.1572, 0.5587], ["O", "2i", 0.1778, 0.7019, 0.5599], ["O", "2i", 0.2356, 0.6256, 0.8725], ["O", "2i", 0.2798, 0.3828, 0.6572], ["O", "2i", 0.2983, 0.1663, 0.9416], ["O", "2i", 0.2984, 0.4667, 0.1088], ["O", "2i", 0.3024, 0.4905, 0.3518], ["O", "2i", 0.3824, 0.2342, 0.334]], "relaxed_in": "r²SCAN+rVV10", "starting_structure": "a measured one from the Crystallography Open Database"}, "values": {"electron_mass_mₑ": 13, "electron_masses_by_direction_mₑ": {"at 10° from the normal to the bc plane": 5.2, "at 3° from c": 50, "at 3° from the normal to the ac plane": "over 50"}, "electron_density_of_states_mass_mₑ": 12, "effective_density_of_conduction_states_at_300_K_per_cm3": 1e+21, "conduction_bottom_at": "near k = (−0.45, 0.48, 0.21)", "distance_to_the_next_conduction_band_eV": 0.08, "hole_mass_mₑ": "over 50", "hole_masses_by_direction_mₑ": {"along a": "over 50", "at 6° from the normal to the ac plane": "over 50", "at 14° from the normal to the ab plane": "over 50"}, "hole_density_of_states_mass_mₑ": 23, "effective_density_of_valence_states_at_300_K_per_cm3": 2.8e+21, "valence_top_at": "zone-boundary point k = (−0.5, 0.5, 0.5)", "distance_to_the_next_valence_band_eV": 0.63}, "ground_state": {"method": "r²SCAN+rVV10", "program": "dft", "energy_above_hull_meV_per_atom": 172, "magnetic_order": "none"}, "notes_on_the_results": {"notes": ["The conduction band comes within 0.02 eV of its bottom at the zone-boundary point k = (−0.5, 0.5, 0.5) too.", "Electrons, whose edge lies at a point near k = (−0.45, 0.48, 0.21): 5.23 mₑ at 10° from the normal to the bc plane, 49.6 at 3° from c and 81 at 3° from the normal to the ac plane, with a harmonic mean of 13.4. Their band comes within 0.02 eV of that edge at the zone-boundary point k = (−0.5, 0.5, 0.5), where the gap counts as direct. Their density-of-states mass, with all bands and valleys, is 12.0 mₑ. At the edge's own wavevector, the next band lies 0.24 eV higher. Among the states within 0.1 eV of the edge, that vertical distance falls to about 0.08 eV.", "Holes, whose edge lies at the zone-boundary point k = (−0.5, 0.5, 0.5): 280 mₑ along a, 2400 at 6° from the normal to the ac plane and 7800 at 14° from the normal to the ab plane, with a harmonic mean of 720. Their density-of-states mass, with all bands and valleys, is 23.4 mₑ. At the edge's own wavevector, the next band lies 0.76 eV lower. Among the states within 0.1 eV of the edge, that vertical distance falls to about 0.63 eV.", "The gap of these bands, 0.98 eV, is well under HSE06's with spin–orbit coupling, 2.17, so their edges may be other states than the real ones, or have other shapes.", "The remaining notes are on the crystal's structure and ground state.", "Its volume ends 7% smaller than in the measured structure from which it began. The calculation leaves out thermal and zero-point expansion."], "on_the_method": {"known_error": "We have no test on crystals of molecules or on bands as narrow as its electrons' and holes', whose masses depend strongly on the functional, and whose real carriers often hop as small polarons."}}, "run_times": {"this_property": ["r²SCAN+rVV10 single point with band energies, 5 runs (60 atoms, 48 k-points): from 14 s (bands at 58 k-points) to 2.1 min (bands at 320 k-points) on 16 vCPUs, summing to 6.2 min.", "BoltzTraP2, band interpolation and Boltzmann transport (60 atoms, 4 bands, 265 irreducible k-points): 2 s on 4 vCPUs (AMD EPYC).", "Together these used 1.7 vCPU-hours."]}}